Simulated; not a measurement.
{"formula": "Sr2GaBiAs", "space_group": "P2_1/m", "property": "Bader charges", "method": {"name": "r²SCAN+rVV10, with Bader's analysis of the density", "program": "our DFT code", "known_error": "In our tests on over 100 crystals, our DFT code's and VASP's mean charges of an element differed by 0.01 e in the median, and by about 0.3 e at most, in perchlorates, where our DFT code's match a calculation with all the electrons."}, "notes": ["A Bader charge is not an oxidation state: in a salt it's usually smaller, and in an alloy it also counts how the atoms share the space.", "Our own script averages the atoms' charges, and gives any maximum of the density on a bond between two like atoms of a non-metal or metalloid to those atoms.", "Electrons between the atoms, as in an electride, count as an atom's unless the density has a maximum there.", "The values leave out spin–orbit coupling."], "structure": {"cell": {"a": 7.464, "b": 4.524, "c": 9.85, "beta": 106.73}, "sites": [["Sr", "2e", 0.2227, 0.25, 0.4003], ["Sr", "2e", 0.2399, 0.25, 0.9866], ["Ga", "2e", 0.5076, 0.25, 0.7764], ["Bi", "2e", 0.7112, 0.25, 0.3105], ["As", "2e", 0.8371, 0.25, 0.8138]], "relaxed_in": "r²SCAN+rVV10", "starting_structure": "a calculated one from the Alexandria database"}, "values": {"mean_charges_e": {"Sr": 1.4, "Ga": -0.21, "Bi": -1.03, "As": -1.56}, "mean_basin_volumes_Å3": {"Sr": 21.7, "Ga": 26.0, "Bi": 51.1, "As": 38.9}}, "ground_state": {"method": "r²SCAN+rVV10", "program": "our DFT code", "energy_above_hull_meV_per_atom": 97, "magnetic_order": "none"}, "run_times": {"this_property": ["Our DFT code, r²SCAN+rVV10 single point with Bader charges (10 atoms, 280 k-points): 22 s on 16 vCPUs (Intel Xeon)."]}}